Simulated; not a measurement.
{"formula": "Sc3InAl", "space_group": "Cmcm", "property": "orbital make-up of the electronic states", "method": {"name": "r²SCAN, with Löwdin's projections of the states", "program": "our DFT code", "known_error": "In our tests on 61 crystals, our DFT code and VASP agreed within 0.05 eV on a centre and 1 point on a share nine times in ten, but another choice of orbitals often changes a share by 10 to 60% of itself, and typically moves a centre by 0.1 eV, or by 0.3 for an early metal's d and 0.7 for a metal's p."}, "notes": ["Our DFT code projects the states on free atoms' orbitals, made orthogonal by Löwdin's method, and our own script averages over energy, so counts and shares are approximate.", "A shell's centre is the mean energy of the middle 80% of its filled states, over all its element's atoms, and its marks are the means around their 10% and 90% points. Its count includes its share of the bonds, so a formally empty shell has one too.", "Energies are from the Fermi level, and states are counted down to −17 eV. A shell may have gaps between its marks, so its centre is a mean and needn't be a level. Weight in a distant band can pull a mark far out, and the centre too.", "Densities of states are of both spins, and are converged to about 5%, except beside narrow peaks and in dips. Those at the Fermi level are averaged over about 0.1 eV, so beside a steep edge they take in its tail.", "The rest of the states lies in shells that aren't named, such as most elements' outer s, or in no orbital, as between the atoms. Most metals' empty p shells aren't projected on, so their neighbours' counts and shares take in part of that weight.", "The d shell of Sc is wide enough to take in part of the neighbours' states, so its weight in the filled states and at the Fermi level can be too high.", "These states are calculated without spin–orbit coupling, which would split In 5p."], "caution": "The crystal's structure or ground state is in some doubt; see the notes after the results.", "values": {"filled_shells": {"Sc 3d": {"electrons_per_atom": 1.9, "centre_eV": -1.26, "lower_mark_eV": -3.8, "upper_mark_eV": -0.2}, "In 5s": {"electrons_per_atom": 1.2, "centre_eV": -6.08, "lower_mark_eV": -7.9, "upper_mark_eV": -2.9}, "In 5p": {"electrons_per_atom": 2.5, "centre_eV": -2.59, "lower_mark_eV": -5.7, "upper_mark_eV": -0.8}, "Al 3p": {"electrons_per_atom": 2.4, "centre_eV": -2.46, "lower_mark_eV": -6.1, "upper_mark_eV": -0.8}}, "states_at_the_fermi_level_per_eV_per_atom": 0.68, "mean_states_per_eV_per_atom_in_ranges_from_the_fermi_level": {"−1.5 to 0 eV": 0.75, "−0.3 to 0 eV": 0.64, "0 to 0.3 eV": 0.82, "0 to 1.5 eV": 0.95}, "shares_at_the_fermi_level_percent": {"Sc 3d": 77, "Al 3p": 8, "In 5p": 7, "the rest": 8}, "states_at_the_fermi_level_per_eV_per_atom_of_its_element": {"Sc 3d": 0.87, "In 5s": 0.012, "In 5p": 0.24, "Al 3p": 0.26}}, "structure": {"cell": {"a": 4.483, "b": 21.578, "c": 4.484}, "sites": [["Sc", "4c", 0, 0.0568, 0.25], ["Sc", "4c", 0, 0.25, 0.25], ["Sc", "4c", 0, 0.4431, 0.25], ["In", "4c", 0, 0.6534, 0.25], ["Al", "4c", 0, 0.8464, 0.25]], "relaxed_in": "r²SCAN", "starting_structure": "a calculated one from the Alexandria database"}, "ground_state": {"method": "r²SCAN", "program": "our DFT code", "energy_above_hull_meV_per_atom": 81, "magnetic_order": "ferrimagnetic", "kind_of_order_is_decided_in_this_method": false}, "notes_on_the_results": {"notes": ["Within 1.5 eV of the Fermi level the density of states, per eV and atom and averaged over about 0.1 eV, is highest (1.10) at +0.95 eV. Within 1.5 eV of the Fermi level it is lowest (0.64) at −0.20 eV.", "The remaining notes are on the crystal's structure and ground state.", "The magnetic order is undecided, since the lowest states are too close to rank with confidence. DFT often gives a metal weak moments that the real one lacks, so this one's may not be real."]}, "run_times": {"this_property": ["Our DFT code, r²SCAN single point with density of states (10 atoms, 8×8×8 k-mesh, 15×15×15 k-mesh for the density of states, spin-polarised): 53 s on 16 vCPUs (AMD EPYC)."]}}